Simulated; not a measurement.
{"formula": "C36H34N2", "space_group": "P-1", "property": "band gap", "method": {"name": "HSE06, without phonons or spin–orbit coupling, but for the values that name the coupling", "program": "dft", "known_error": ""}, "notes": ["HSE06's band edges were sought on its k-mesh, at points where the ground state's bands lie at or near their edges, and where its own levels pointed to a narrower gap. So a place that symmetry doesn't fix is usually taken from those bands, and is only rough.", "Coordinates of k are in the reciprocal axes of the conventional cell."], "structure": {"cell": {"a": 6, "b": 11.387, "c": 11.652, "alpha": 119.7, "beta": 105.06, "gamma": 93.46}, "sites": [["C", "2i", 0.0127, 0.1545, 0.2501], ["C", "2i", 0.0215, 0.8399, 0.5457], ["C", "2i", 0.0955, 0.8083, 0.6487], ["C", "2i", 0.1666, 0.0947, 0.4575], ["C", "2i", 0.1994, 0.0857, 0.2501], ["C", "2i", 0.2218, 0.7544, 0.1078], ["C", "2i", 0.2326, 0.6499, 0.1364], ["C", "2i", 0.2773, 0.0589, 0.3577], ["C", "2i", 0.3094, 0.049, 0.143], ["C", "2i", 0.3135, 0.5365, 0.7663], ["C", "2i", 0.3358, 0.1215, 0.078], ["C", "2i", 0.3466, 0.3044, 0.8054], ["C", "2i", 0.3538, 0.1975, 0.831], ["C", "2i", 0.373, 0.5458, 0.3413], ["C", "2i", 0.4303, 0.8324, 0.126], ["C", "2i", 0.4494, 0.505, 0.2129], ["C", "2i", 0.448, 0.6185, 0.1808], ["C", "2i", 0.4719, 0.055, 0.9931], ["H", "2i", 0.0516, 0.8247, 0.8325], ["H", "2i", 0.1098, 0.8136, 0.4685], ["H", "2i", 0.0535, 0.7761, 0.0711], ["H", "2i", 0.0695, 0.589, 0.1212], ["H", "2i", 0.1763, 0.3244, 0.7697], ["H", "2i", 0.1802, 0.4525, 0.6696], ["H", "2i", 0.192, 0.1337, 0.8134], ["H", "2i", 0.2422, 0.7576, 0.6523], ["H", "2i", 0.2016, 0.574, 0.3289], ["H", "2i", 0.2286, 0.0726, 0.5391], ["H", "2i", 0.2703, 0.2133, 0.0976], ["H", "2i", 0.25, 0.5628, 0.854], ["H", "2i", 0.3159, 0.4144, 0.1215], ["H", "2i", 0.3587, 0.4595, 0.3579], ["H", "2i", 0.3304, 0.627, 0.7567], ["H", "2i", 0.4267, 0.0109, 0.3639], ["H", "2i", 0.5038, 0.6346, 0.4352], ["N", "2i", 0.4268, 0.94, 0.0982]], "relaxed_in": "r²SCAN+rVV10", "starting_structure": "a measured one from the Crystallography Open Database"}, "values": {"band_gap_eV": 2.87, "gap_type": "indirect", "valence_top_at": "Γ", "conduction_bottom_at": "near k = (−0.19, 0.03, 0.49)", "least_direct_gap_eV": 2.91, "least_direct_gap_at": "zone-boundary point k = (0, 0, 0.5)", "band_gap_with_spin_orbit_eV": 2.87}, "ground_state": {"method": "r²SCAN+rVV10", "program": "dft", "energy_above_hull_meV_per_atom": 148, "band_gap_eV": 2.3, "magnetic_order": "none"}, "notes_on_the_results": {"notes": ["Spin–orbit coupling doesn't change the gap in r²SCAN on this structure, and so is taken not to change HSE06's.", "The remaining notes are on the crystal's structure and ground state.", "Its volume ends 8% smaller than in the measured structure from which it began. The calculation leaves out thermal and zero-point expansion."]}, "run_times": {"this_property": ["HSE06 single point with band energies (72 atoms, 16 k-points, bands at 6 k-points): 30 s on 32 vCPUs (AMD EPYC).", "r²SCAN single point, 2 runs (72 atoms): 9 s (16 k-points) and 14 s (72 k-points) on 16 vCPUs (AMD EPYC).", "r²SCAN single point with band energies, 2 runs (72 atoms, 16 k-points): 27 s (bands at 53 k-points) and 40 s (bands at 81 k-points) on 16 vCPUs (Intel Xeon).", "r²SCAN+SOC single point with band energies (72 atoms, 16 k-points, with a search for the band edges over many further k-points): 17 s on 16 vCPUs (AMD EPYC).", "Together these used 45 vCPU-minutes.", "Of these, the runs added for a study of the band edges with spin–orbit coupling (methods run: r²SCAN, r²SCAN+SOC) used 29 vCPU-minutes.", "A calculation may also rest on runs that weren't added for it."]}}